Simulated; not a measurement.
{"formula": "LiAlGe", "space_group": "F-43m", "property": "phonon spectrum", "method": {"name": "harmonic phonons by finite displacements in r²SCAN", "program": "The DFT code for the forces and phonopy 4.13 for the interpolation, with our own scripts for the force constants and sums", "known_error": "In our tests of r²SCAN on insulators without moments, the highest optical frequency at Γ, without any longitudinal shift, was typically 1.3% from the measured one (91 crystals) and the entropy at 298 K 1.2% (62), with nine in ten within about 6 and 4%, but one soft polar mode was 30% too low."}, "notes": ["The force constants are from frozen waves at 8 distinct wavevectors, on a superlattice that is at least 16 Å across.", "The LO–TO splitting is from Born charges and ε∞ found by perturbation theory with r²SCAN.", "The optical frequencies at Γ are without the shift of the longitudinal modes.", "The sums over the modes are given whether or not the crystal survives to each temperature, and leave out anharmonicity and thermal expansion.", "An instability between the calculated wavevectors could be missed, as could a weak one to a uniform strain.", "The Debye temperature is that of a Debye spectrum with the same mean frequency, and can lie far from the usual one, which rests on the sound waves.", "The dispersion's lines are in the reciprocal axes of the conventional cell, and run from Γ up to the wave that doubles the primitive cell. A point with * is interpolated, which is least sure for the lowest branches, and can make a real mode imaginary. At ζ = 0 the longitudinal modes have their shift for that direction."], "caution": "The crystal's structure or ground state is in some doubt; see the notes after the results.", "structure": {"cell": {"a": 5.968}, "sites": [["Li", "4a", 0, 0, 0], ["Al", "4b", 0.5, 0.5, 0.5], ["Ge", "4c", 0.25, 0.25, 0.25]], "relaxed_in": "r²SCAN", "starting_structure": "a measured one from the Crystallography Open Database"}, "values": {"has_imaginary_modes": false, "highest_frequency_cm-1": 423, "optical_frequencies_at_gamma_cm-1": [299, 299, 299, 346, 346, 346], "highest_longitudinal_frequency_at_gamma_cm-1": 354, "frequencies_at_zone_boundary_cm-1": {"L": [93, 93, 184, 290, 290, 297, 338, 338, 390], "X": [129, 129, 195, 235, 235, 257, 360, 360, 423]}, "dispersion_cm-1": {"(ζ, 0, 0)": {"ζ = 0": [0, 0, 0, 300, 300, 328, 346, 346, 354], "ζ = 1/4*": [55, 55, 86, 285, 285, 326, 351, 351, 357], "ζ = 1/2": [96, 96, 149, 264, 264, 301, 352, 352, 379], "ζ = 3/4*": [121, 121, 184, 243, 243, 270, 355, 355, 409], "ζ = 1": [129, 129, 195, 235, 235, 257, 360, 360, 423]}, "(ζ, ζ, 0)": {"ζ = 0": [0, 0, 0, 300, 300, 328, 346, 346, 354], "ζ = 1/4*": [69, 78, 115, 278, 300, 307, 335, 355, 371], "ζ = 1/2": [112, 132, 167, 261, 272, 282, 343, 346, 380], "ζ = 3/4*": [127, 160, 168, 246, 254, 258, 350, 355, 394], "ζ = 1": [129, 129, 195, 235, 235, 257, 360, 360, 423]}, "(ζ, ζ, ζ)": {"ζ = 0": [0, 0, 0, 300, 300, 328, 346, 346, 354], "ζ = 1/8*": [45, 45, 79, 297, 297, 313, 344, 344, 368], "ζ = 1/4": [76, 76, 143, 291, 293, 293, 339, 339, 386], "ζ = 3/8*": [90, 90, 176, 289, 291, 291, 338, 338, 392], "ζ = 1/2": [93, 93, 184, 290, 290, 297, 338, 338, 390]}}, "density_of_states": {"bin_width_cm-1": 25, "percent_of_modes": [0, 0, 1, 4, 9, 9, 8, 3, 0, 4, 17, 11, 1, 12, 12, 9, 1]}, "mean_frequency_cm-1": 254, "mean_frequency_by_element_cm-1": {"Li": 332, "Al": 264, "Ge": 167}, "debye_temperature_of_the_mean_frequency_K": 488, "widest_gap_cm-1": 38, "branch_groups": [{"branches": 3, "range_cm-1": [0, 195], "kinetic_energy_percent": {"Ge": 81, "Al": 15}}, {"branches": 3, "range_cm-1": [233, 328], "kinetic_energy_percent": {"Al": 69, "Li": 19, "Ge": 12}}, {"branches": 3, "range_cm-1": [335, 423], "kinetic_energy_percent": {"Li": 77, "Al": 16}}], "zero_point_energy_meV_per_atom": 47.3, "vibrational_free_energy_meV_per_atom": {"50 K": 47, "100 K": 45, "200 K": 34, "298 K": 14, "600 K": -89, "1000 K": -282}, "vibrational_entropy_J_per_K_mol_atoms": {"50 K": 1.2, "100 K": 5.6, "200 K": 15.7, "298 K": 23.9, "600 K": 40.1, "1000 K": 52.5}, "isochoric_heat_capacity_J_per_K_mol_atoms": {"50 K": 3.2, "100 K": 10.1, "200 K": 18.7, "298 K": 21.7, "600 K": 24.1, "1000 K": 24.6}, "isochoric_specific_heat_at_298_K_J_per_g_K": 0.612, "mean_on_site_force_constant_N_per_m": {"Li": 46, "Al": 119, "Ge": 143}, "rms_displacement_along_one_axis_at_298_K_Å": {"Li": 0.12, "Al": 0.084, "Ge": 0.079}, "rms_displacement_along_one_axis_at_0_K_Å": {"Li": 0.088, "Al": 0.052, "Ge": 0.041}}, "ground_state": {"method": "r²SCAN", "program": "dft", "energy_above_hull_meV_per_atom": 0, "magnetic_order": "none"}, "notes_on_the_results": {"notes": ["The zone's boundary is listed only where a wave doubles the cell. The softest mode there has 76% of its kinetic energy on Ge and 19% on Al, and moves the atoms mostly across the wavevector. Ge moves furthest.", "The remaining notes are on the crystal's structure and ground state.", "Learned potentials relaxed some other structures of this formula and put them higher, and DFT didn't calculate them, so one may still be lower.", "In r²SCAN, a gap as narrow as this crystal's is often half the real one, or less."]}, "run_times": {"this_property": ["r²SCAN single point, 8 runs: from 5 s (3 atoms, 1,024 k-points) to 25 s (6 atoms, 512 k-points) on 4 vCPUs (AMD EPYC), summing to 2.4 min.", "r²SCAN single point, 16 runs (12 atoms, 256 k-points): 9 to 17 s each on 16 vCPUs (AMD EPYC), summing to 3.4 min.", "r²SCAN DFPT permittivity and Born charges with their ground state (3 atoms, 7×7×7 k-mesh, 10×10×10 k-mesh for the density and further k-points of its own for the field's response): 22 s on 4 vCPUs (AMD EPYC).", "phonopy, phonon spectrum and thermal properties from given force constants (3 atoms): 2 s on 4 vCPUs (Intel Xeon).", "phonopy, phonon density of states from given force constants (3 atoms): 2 s on 4 vCPUs (Intel Xeon).", "phonopy, phonon dispersion from given force constants (3 atoms): 2 s on 4 vCPUs (Intel Xeon).", "Together these used 66 vCPU-minutes."]}}